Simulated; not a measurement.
{"formula": "C18H20CuN4O6", "space_group": "P-1", "property": "electric field gradients and quadrupole couplings", "method": {"name": "r²SCAN+rVV10", "program": "dft", "known_error": "In our tests on 74 crystals, none a known magnet or with a U, 83 quadrupole couplings lay typically 10% from the measured ones, but small ones can be far off, and in four salts with nearly degenerate d orbitals Fe's Mössbauer splittings were mostly 1.6 to 3 times too large."}, "notes": ["The gradients are for atoms at rest. Vzz is the tensor's principal value of largest size. A coupling is the size of eQVzz/h, for the isotope's tabulated quadrupole moment Q (Stone, IAEA, INDC(NDS)-0833, 2021). A site's number counts its element's sites in the structure's order.", "The gradients are those of the magnetic state, whose order, uneven filling of the orbitals or slight distortion can give a site a gradient or an asymmetry that the structure's symmetry forbids. Where it makes a site's atoms differ, the largest is given. An NQR line leaves out the hyperfine field of that order, which would split it.", "Our tests had no ²H, and no ¹⁴N in a molecule. Where water or a CH₃, NH₃ or NH₄ group turns, a measured coupling is an average, and can be far smaller.", "The remaining notes are on the crystal's structure and ground state.", "r²SCAN binds monovalent Cu in oxides too weakly against divalent Cu and the metal, by about 0.1 eV for each Cu atom in our test against measurement. So it makes Cu₂O unstable against CuO and Cu, though the real one is stable.", "Without a U, the gap in r²SCAN+rVV10 of a compound with moments on an open d shell can be several times too narrow.", "r²SCAN+rVV10 can choose the wrong magnetic order, or give one to a crystal that really has none."], "caution": "Some of these results are doubtful; see the notes after them.", "values": {"sites": {"N1": {"Vzz_1e21_V_per_m2": -5.41, "asymmetry": 0.02, "isotope": "14N", "quadrupole_coupling_size_MHz": 2.68, "highest_NQR_line_MHz": 2.02}, "N2": {"Vzz_1e21_V_per_m2": -12.4, "asymmetry": 0.3, "isotope": "14N", "quadrupole_coupling_size_MHz": 6.13, "highest_NQR_line_MHz": 5.06}, "H1": {"Vzz_1e21_V_per_m2": 2.38, "asymmetry": 0.23, "isotope": "2H", "quadrupole_coupling_size_MHz": 0.165, "highest_NQR_line_MHz": 0.133}, "H2": {"Vzz_1e21_V_per_m2": 2.73, "asymmetry": 0.08, "isotope": "2H", "quadrupole_coupling_size_MHz": 0.189, "highest_NQR_line_MHz": 0.145}, "H3": {"Vzz_1e21_V_per_m2": 2.73, "asymmetry": 0.02, "isotope": "2H", "quadrupole_coupling_size_MHz": 0.189, "highest_NQR_line_MHz": 0.143}, "H4": {"Vzz_1e21_V_per_m2": 2.75, "asymmetry": 0.04, "isotope": "2H", "quadrupole_coupling_size_MHz": 0.19, "highest_NQR_line_MHz": 0.145}, "H5": {"Vzz_1e21_V_per_m2": 2.67, "asymmetry": 0.07, "isotope": "2H", "quadrupole_coupling_size_MHz": 0.184, "highest_NQR_line_MHz": 0.141}, "H6": {"Vzz_1e21_V_per_m2": 2.74, "asymmetry": 0.07, "isotope": "2H", "quadrupole_coupling_size_MHz": 0.19, "highest_NQR_line_MHz": 0.146}, "H7": {"Vzz_1e21_V_per_m2": 2.9, "asymmetry": 0.04, "isotope": "2H", "quadrupole_coupling_size_MHz": 0.201, "highest_NQR_line_MHz": 0.152}, "H8": {"Vzz_1e21_V_per_m2": 2.77, "asymmetry": 0.07, "isotope": "2H", "quadrupole_coupling_size_MHz": 0.192, "highest_NQR_line_MHz": 0.147}, "H9": {"Vzz_1e21_V_per_m2": 2.75, "asymmetry": 0.04, "isotope": "2H", "quadrupole_coupling_size_MHz": 0.19, "highest_NQR_line_MHz": 0.144}, "H10": {"Vzz_1e21_V_per_m2": 2.71, "asymmetry": 0.04, "isotope": "2H", "quadrupole_coupling_size_MHz": 0.187, "highest_NQR_line_MHz": 0.142}, "Cu": {"Vzz_1e21_V_per_m2": -5.7, "asymmetry": 0.28, "Vzz_axis": "at 90° to its shortest bond (to O)", "isotope": "63Cu", "quadrupole_coupling_size_MHz": 30.3, "highest_NQR_line_MHz": 15.3}, "C1": {"Vzz_1e21_V_per_m2": 4.05, "asymmetry": 0.47}, "C2": {"Vzz_1e21_V_per_m2": 0.78, "asymmetry": 0.75}, "C3": {"Vzz_1e21_V_per_m2": 3.19, "asymmetry": 0.97}, "C4": {"Vzz_1e21_V_per_m2": 3.06, "asymmetry": 0.91}, "C5": {"Vzz_1e21_V_per_m2": 1.93, "asymmetry": 0.27}, "C6": {"Vzz_1e21_V_per_m2": 2.76, "asymmetry": 0.11}, "C7": {"Vzz_1e21_V_per_m2": 0.72, "asymmetry": 0.79}, "C8": {"Vzz_1e21_V_per_m2": 2.8, "asymmetry": 0.08}, "C9": {"Vzz_1e21_V_per_m2": 3.63, "asymmetry": 0.24}, "O1": {"Vzz_1e21_V_per_m2": -12.0, "asymmetry": 0.59, "isotope": "17O", "quadrupole_coupling_size_MHz": 7.44, "highest_NQR_line_MHz": 2.11}, "O2": {"Vzz_1e21_V_per_m2": 19.4, "asymmetry": 0.44, "isotope": "17O", "quadrupole_coupling_size_MHz": 12.0, "highest_NQR_line_MHz": 3.47}, "O3": {"Vzz_1e21_V_per_m2": 9.38, "asymmetry": 0.69, "isotope": "17O", "quadrupole_coupling_size_MHz": 5.81, "highest_NQR_line_MHz": 1.62}}}, "structure": {"cell": {"a": 7.643, "b": 7.73, "c": 8.967, "alpha": 65.48, "beta": 71, "gamma": 79.57}, "sites": [["N", "2i", 0.1972, 0.1677, 0.9547], ["N", "2i", 0.2361, 0.4529, 0.3338], ["H", "2i", 0.0419, 0.2958, 0.4826], ["H", "2i", 0.1702, 0.3445, 0.7147], ["H", "2i", 0.1902, 0.8092, 0.564], ["H", "2i", 0.2182, 0.05, 0.4244], ["H", "2i", 0.2302, 0.6065, 0.0824], ["H", "2i", 0.2428, 0.0104, 0.1894], ["H", "2i", 0.4547, 0.5135, 0.6276], ["H", "2i", 0.4694, 0.8309, 0.8771], ["H", "2i", 0.4795, 0.7986, 0.6373], ["H", "2i", 0.48, 0.1447, 0.5808], ["Cu", "1a", 0, 0, 0], ["C", "2i", 0.1395, 0.9984, 0.6885], ["C", "2i", 0.2469, 0.9415, 0.5402], ["C", "2i", 0.2541, 0.3094, 0.8011], ["C", "2i", 0.2939, 0.1246, 0.0675], ["C", "2i", 0.3033, 0.5667, 0.1792], ["C", "2i", 0.4125, 0.4032, 0.7535], ["C", "2i", 0.4547, 0.9099, 0.5206], ["C", "2i", 0.4532, 0.2136, 0.0298], ["C", "2i", 0.4798, 0.6477, 0.1329], ["O", "2i", 0.0226, 0.1376, 0.6706], ["O", "2i", 0.0694, 0.3895, 0.3606], ["O", "2i", 0.1697, 0.8977, 0.8325]], "relaxed_in": "r²SCAN+rVV10", "starting_structure": "a measured one from the Crystallography Open Database"}, "ground_state": {"method": "r²SCAN+rVV10", "program": "dft", "energy_above_hull_meV_per_atom": 265, "magnetic_order": "ferromagnetic", "kind_of_order_is_decided_in_this_method": false}, "notes_on_the_results": {"notes": ["By Löwdin's projections, Cu's d orbitals hold 9.33 electrons, and dxy + dx²−y² − (dxz + dyz)/2 − dz² is −0.57, with z along the axis of Vzz. These counts move charge from anions to cations, so they compare only between sites with like neighbours, and to about 0.03 electron. A positive imbalance makes Vzz more positive, but uneven p orbitals, which aren't counted, often outweigh it.", "Where the asymmetry is near 1, Vzz's sign and axis say little.", "The remaining notes are on the crystal's structure and ground state.", "Its volume ends 7% smaller and its cell's b ends 6% shorter than in the measured structure from which it began. The calculation leaves out thermal and zero-point expansion.", "The magnetic order is undecided, since the lowest states are too close to rank with confidence. The spins lie 7.6 Å or more apart and hardly couple, so they would be paramagnetic at all but the lowest temperatures.", "The gap depends on the order: in r²SCAN+rVV10 and on the same k-points, another state, with opposed spins and no net moment, has a gap that is 0.09 eV wider."]}, "run_times": {"this_property": ["r²SCAN+rVV10 single point with electric field gradients (49 atoms, 96 k-points, spin-polarised): 60 s on 16 vCPUs (AMD EPYC).", "r²SCAN+rVV10 single point (49 atoms, 96 k-points, spin-polarised): 97 s on 16 vCPUs (AMD EPYC).", "Together these used 42 vCPU-minutes."]}}